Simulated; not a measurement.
{"formula": "C8H11BF4N6O2", "space_group": "P-1", "property": "Bader charges", "method": {"name": "r²SCAN+rVV10, with Bader's analysis of the density", "program": "our DFT code", "known_error": "In our tests on over 100 crystals, our DFT code's and VASP's mean charges of an element differed by 0.01 e in the median, and by about 0.3 e at most, in perchlorates, where our DFT code's match a calculation with all the electrons."}, "notes": ["Sites are numbered by element in the order of the structure's list, and are given only where an element's atoms differ by 0.05 e or more.", "A Bader charge is not an oxidation state: in a salt it's usually smaller, and in an alloy it also counts how the atoms share the space.", "Our own script averages the atoms' charges, and gives any maximum of the density on a bond between two like atoms of a non-metal or metalloid to those atoms.", "The remaining notes are on the crystal's structure and ground state.", "In a crystal of molecules, the gap in r²SCAN+rVV10 was typically 35 to 45% narrower than by G₀W₀ in our tests."], "structure": {"cell": {"a": 8.022, "b": 8.483, "c": 9.309, "alpha": 112.43, "beta": 87.4, "gamma": 103.54}, "sites": [["C", "2i", 0.0733, 0.1007, 0.3179], ["C", "2i", 0.0882, 0.8032, 0.8315], ["C", "2i", 0.1095, 0.4046, 0.3737], ["C", "2i", 0.1542, 0.2776, 0.4075], ["C", "2i", 0.1892, 0.4079, 0.9357], ["C", "2i", 0.3478, 0.3163, 0.0791], ["C", "2i", 0.3713, 0.6211, 0.1521], ["C", "2i", 0.418, 0.4925, 0.1816], ["H", "2i", 0.0406, 0.5369, 0.769], ["H", "2i", 0.0391, 0.8397, 0.2761], ["H", "2i", 0.1148, 0.0615, 0.8591], ["H", "2i", 0.1662, 0.5425, 0.4352], ["H", "2i", 0.1992, 0.9862, 0.4184], ["H", "2i", 0.2509, 0.3086, 0.4971], ["H", "2i", 0.2303, 0.6759, 0.0033], ["H", "2i", 0.3403, 0.0585, 0.0283], ["H", "2i", 0.4199, 0.7595, 0.2204], ["H", "2i", 0.4803, 0.2103, 0.184], ["H", "2i", 0.5056, 0.5219, 0.2781], ["B", "2i", 0.414, 0.828, 0.5833], ["O", "2i", 0.0864, 0.3787, 0.8255], ["O", "2i", 0.1904, 0.8387, 0.9408], ["N", "2i", 0.0096, 0.6347, 0.7412], ["N", "2i", 0.0453, 0.9313, 0.796], ["N", "2i", 0.107, 0.9659, 0.3381], ["N", "2i", 0.2311, 0.2773, 0.9634], ["N", "2i", 0.2608, 0.5791, 0.0303], ["N", "2i", 0.3968, 0.1851, 0.0956], ["F", "2i", 0.2606, 0.8182, 0.5094], ["F", "2i", 0.3941, 0.673, 0.6134], ["F", "2i", 0.4449, 0.9711, 0.7255], ["F", "2i", 0.4491, 0.1606, 0.5129]], "relaxed_in": "r²SCAN+rVV10", "starting_structure": "a measured one from the Crystallography Open Database"}, "values": {"mean_charges_e": {"C": 0.91, "H": 0.39, "B": 2.52, "O": -1.27, "N": -1.34, "F": -0.86}, "charges_of_unlike_sites_e": {"C1": 1.16, "C2": 2.01, "C3": 0.43, "C4": 0.08, "C5": 1.94, "C6": 1.15, "C7": 0.44, "C8": 0.03, "H1": 0.55, "H2": 0.53, "H3": 0.54, "H4": 0.18, "H5": 0.51, "H6": 0.14, "H7": 0.53, "H8": 0.51, "H9": 0.18, "H10": 0.5, "H11": 0.11}, "mean_basin_volumes_Å3": {"C": 7.5, "H": 3.5, "B": 1.0, "O": 17.0, "N": 14.4, "F": 15.4}}, "ground_state": {"method": "r²SCAN+rVV10", "program": "our DFT code", "energy_above_hull_meV_per_atom": 88, "magnetic_order": "none"}, "notes_on_the_results": {"notes": ["The remaining notes are on the crystal's structure and ground state.", "Its volume ends 8% smaller than in the measured structure from which it began. The calculation leaves out thermal and zero-point expansion."]}, "run_times": {"this_property": ["Our DFT code, r²SCAN+rVV10 single point with Bader charges (64 atoms, 80 k-points): 54 s on 16 vCPUs (Intel Xeon)."]}}